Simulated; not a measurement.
{"formula": "RbIrF5", "space_group": "C2/c", "property": "relaxed structure and formation energy", "method": {"name": "r²SCAN", "program": "Our DFT code, and our DFT code for spin–orbit coupling, in r²SCAN's locally collinear form", "known_error": "On oxides and halides in our tests, it missed measured formation enthalpies by 0.07 eV per atom and volumes by 1% on average. Its competing phases and elements may have used any of our builds. Put on one zero, their energies agreed within 0.13 meV per atom in nine of ten, but about one magnetic run in fifty ended in another state."}, "notes": ["A learned potential took the relaxation's first steps, and DFT finished it. No distortion of lower symmetry was looked for, except any that an order of spins or orbitals brings, so the crystal may be unstable against one.", "The values with spin–orbit coupling rest on a further run, with no atom moved and the spins started along c. All the others leave it out. In our tests on six compounds, our DFT code and VASP differed by 0.01 eV per atom on average in the coupling's effect on the formation energy.", "The hull is built from a list of measured and predicted phases of these elements, in the same method. Most of those were relaxed by a learned potential and then loosely by DFT, which in a few left the potential's cell as it was.", "In our tests the cohesive energies of 22 transition metals missed by 0.4 eV per atom on average, and a compound carries its elements' errors in proportion.", "A label such as F1 counts that element's sites, in the structure's order.", "The formation energy is relative to bcc Rb, fcc Ir and F₂ molecules.", "Its gap is called direct or indirect in the zone of the magnetic cell, which is twice as large as the crystal's primitive cell and folds its bands.", "The magnetic orders were compared without spin–orbit coupling, which is strong on Ir, and can change which is lowest.", "r²SCAN can choose the wrong magnetic order, or give one to a crystal that really has none."], "caution": "Some of these results are doubtful; see the notes after them.", "structure": {"cell": {"a": 7.877, "b": 7.886, "c": 7.488, "beta": 93.87}, "sites": [["Rb", "4e", 0, 0.4656, 0.25], ["Ir", "4a", 0, 0, 0], ["F", "4e", 0, 0.0933, 0.25], ["F", "8f", 0.0652, 0.2265, 0.5675], ["F", "8f", 0.2356, 0.0583, 0.9906]], "relaxed_in": "r²SCAN", "before_relaxation": {"source": "a calculated one from the Alexandria database", "space_group": "C2/c", "cell": {"a": 8.061, "b": 8.062, "c": 7.63, "beta": 92.94}, "sites": [["Rb", "4e", 0, 0.467, 0.25], ["Ir", "4a", 0, 0, 0], ["F", "4e", 0, 0.0893, 0.25], ["F", "8f", 0.0567, 0.2274, 0.5624], ["F", "8f", 0.2353, 0.0515, 0.9931]]}}, "values": {"formation_energy_eV_per_atom": -2.149, "energy_above_hull_meV_per_atom": 13, "cohesive_energy_eV_per_atom": 3.9, "band_gap_eV": 0.89, "gap_is_direct": true, "least_direct_gap_eV": 0.89, "density_g_per_cm3": 5.33, "volume_Å3_per_atom": 16.57, "magnetic_order": "antiferromagnetic", "kind_of_order_is_decided_in_this_method": true, "net_moment_μB_per_formula_unit": 0.0, "formation_energy_with_spin_orbit_eV_per_atom": -2.176, "band_gap_with_spin_orbit_eV": 0.84, "dimensions_of_bonding": 3, "is_polar": false, "nearest_neighbours_Å": {"Ir–F": 1.92, "Rb–F": 2.85}, "neighbours": {"Rb": "9 F (6 at 2.85, 1 at 2.94 and 2 at 3.05 Å)", "Ir": "6 F (4 at 1.92 and 2 at 2.01 Å) [IrF₆ octahedron, angles 84 to 96°]", "F1": "2 Ir at 2.01 Å (137° apart) and 1 Rb at 2.94 Å", "F2": "1 Ir at 1.92 Å and 2 Rb at 2.85 and 3.05 Å", "F3": "1 Ir at 1.92 Å and 2 Rb at 2.85 Å"}, "shortest_distances_of_other_pairs_Å": {"Ir–Ir": 3.74, "Rb–Rb": 3.78}, "lowest_mixture_of_other_formulas": [{"formula": "RbIrF6", "space_group": "R-3m", "share_of_atoms": 0.762, "formation_energy_eV_per_atom": -2.144, "structure_is_from": "Alexandria"}, {"formula": "Rb2IrF6", "space_group": "P-3m1", "share_of_atoms": 0.214, "formation_energy_eV_per_atom": -2.434, "structure_is_from": "the Materials Project"}, {"formula": "Ir", "share_of_atoms": 0.024}], "energy_above_that_mixture_meV_per_atom": 6}, "notes_on_the_results": {"notes": ["Through its 6 F, Ir shares corners with 2 Ir (Ir–F–Ir 137°). That count leaves out Rb.", "The crystal lies 13 meV per atom above another structure of this formula, one built by analogy in space group P2_12_12_1. That structure has a formation energy of −2.162 eV per atom and 15.7 Å³ per atom, and is listed with 28 atoms in its primitive cell. On its own mesh of k-points, that structure's gap is 0.6 eV in r²SCAN (a full calculation may find another magnetic order, and a gap that differs by about 1 eV).", "Without a U, the gap in r²SCAN of a compound with moments on an open d shell can be several times too narrow.", "The two runs' gaps are 0.87 eV with the coupling and 0.91 eV without it, and the gap that is given adds that change to the ground state's own. With the coupling, single spins ended up to 20° from their starting order and axis, so its changes include that.", "With spin–orbit coupling, Ir's spin density can point many ways within each atom, and r²SCAN has no unique form for that. The run with it takes the locally collinear form, which follows the spin's direction at each point. The gap and Ir's spin can depend strongly on that choice, and on the code. The projected form, which is our DFT code's default and takes only the spin along one axis, tends to give narrower gaps, and the multicollinear form wider ones. None is known to be the most accurate. We haven't tested this form's energies or densities of states against another code."]}, "run_times": {"relaxation_and_ground_state": ["The learned potential PET-MAD, first guess at the structure, which DFT may not use (14 atoms): 16 s on 4 vCPUs (AMD EPYC).", "Our DFT code, r²SCAN single point, 2 runs (14 atoms): 9 s (36 k-points, spin-polarised) and 15 s (96 k-points, light settings) on 4 vCPUs.", "Our DFT code, r²SCAN single point, 11 runs (spin-polarised): from 4 s (14 atoms, 96 k-points, light settings) to 39 s (28 atoms, 96 k-points) on 16 vCPUs, summing to 3.0 min.", "Our DFT code, r²SCAN relaxation (14 atoms, 96 k-points, spin-polarised, 7 steps): 28 s on 16 vCPUs (Intel Xeon).", "Our DFT code, r²SCAN single point with band energies, 2 runs (28 atoms, 96 k-points, spin-polarised): 35 s (bands at 114 k-points) and 40 s (bands at 10 k-points) on 16 vCPUs.", "Our DFT code, r²SCAN single point with band energies (28 atoms, 36 k-points, bands at 14 k-points, spin-polarised): 11 s on 16 vCPUs (Intel Xeon).", "Our DFT code, r²SCAN+SOC single point with band energies (28 atoms, 36 k-points, bands at 14 k-points, with a search for the band edges over many further k-points): 8.7 min on 16 vCPUs (Intel Xeon).", "Together these used 3.7 vCPU-hours."]}}